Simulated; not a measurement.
{"stack_from_the_bottom_up": "Ru(0001) | about 7 Å of melt-quenched TiO | Ru(0001)", "subject": "The electrical resistance and the adhesion of a thin melt-quenched film between two conductors, as at the floor of a via in a chip's wiring.", "series": ["Films of melt-quenched TiO between two crystals of Ru(0001) (what changes is the film's thickness)"], "method": {"structure": "Plane-wave PAW r²SCAN in our DFT code, at 0 K, with a smooth cutoff centred on 540 eV and no spin–orbit coupling. The slab has 166 atoms and 76 Å², with vacuum beyond it and a dipole correction. Its crystals share one plane lattice, at which each bulk was relaxed along the normal. Each lead's outer planes keep that bulk's spacing, and the upper ones move as one block. The rest was relaxed with 12 k-points in the plane and 0.2 eV of Gaussian smearing, without spin.", "search": "The film's atoms were placed at random and heated to 3500 K between frozen leads, at a chosen density, on the learned potential PET-MAD-XS. It was cooled at once or within up to 7 ps (with every mass set to 40 u), and then briefly warmed to 700 K with the leads and its thickness free. Of 45 such quenches, PET-MAD picked the lowest that kept both leads whole and were nowhere much ordered, or else the least ordered. r²SCAN relaxed 3, which can order one further, and its lowest is given. So they're small samples of a very fast quench, chosen against order, and neither the film's lowest form nor a deposited film.", "resistance": "Landauer transmission at zero bias between two semi-infinite perfect crystals, from plane-wave PAW DFT in our DFT code, in r²SCAN, PBEsol and LAK (the meta-GGA of Lebeda, Aschebrock and Kümmel), all on one structure. The junction's potential comes from a slab of 298 atoms, with about 15 Å or more of each crystal, k-points that span 38 Å or more, a Gaussian smearing of 0.1 eV and no search for lower electronic states. Each crystal's potential comes from a bulk run of its own. The plane waves fade out smoothly around 540 eV in r²SCAN, 510 eV in PBEsol and 570 eV in LAK. The conductance per area, G, is averaged over the electrons' energies at 300 K, with the atoms at rest, and is summed over 74 inequivalent k-points in r²SCAN, on a fixed mesh of 12×12. With G₁ and G₂ the perfect crystals' ballistic conductances, the specific resistance is 1/G − (1/G₁ + 1/G₂)/2, a formula that takes the arriving electrons' directions to be randomised. 1 fΩ m² is 10⁻¹⁵ Ω m².", "adhesion": "The stack is parted at the weakest rigid cut that was found, which may run through the film, along one of its faces or just inside a lead. The rigid work of separation leaves each half's atoms as they were. The potentials ranked 78 partings, and r²SCAN their best 3. The relaxed work is the same cut's, and is lowered by any energy that the quenched film frees by rearranging, so that cut or another may relax to much less. The whole film is also parted rigidly from each lead, which strips off any of its light atoms that have bonded to that lead, and can leave one with no neighbour. Each half keeps the stack's plane lattice, and for the relaxed work was shaken and relaxed by r²SCAN, with no search for reconstructions. The energies are single points with 24 k-points and 0.15 eV of smearing, extrapolated to none, each with a search for lower electronic states, which tries other magnetic orders in r²SCAN only. PBEsol and RPBE use r²SCAN's structures, scaled evenly to their own mean volume of the two leads."}, "checks_and_errors": {"resistance": "This method missed its lab check. On sharp joins of 27 pairs of elemental metals, the main method differed from the resistances measured in cold, mostly sputtered multilayers by a factor of 1.8 on average, with 16 too high, and several off by over threefold. A magnet counted by a quarter of the sum of its two spins' resistances. Without the 4 pairs that mix most in those samples the mean factor was 1.6. Where two pairs' measurements differ by over 75%, it ordered them rightly 83% of the time. Through a layer of h-BN it was many orders of magnitude under the one measurement, whose transferred sheet may not have been in clean contact. We found no usable measurement for a conducting liner, a residue or a compound's join. As a second code, SIESTA with TBtrans repeated 88 of our smaller junctions in PBEsol, on the same structures and by the same formula. Of those, 53 had a liner or residue, and 81 were drawn at random. It gave no result on 2 more. It hadn't finished 2 more. Our DFT code's whole resistance differed from SIESTA's by a median 1.9%, and by at most 17%.", "adhesion": "Works of adhesion missed our lab check, on 12 similar pairs, nearly all with Cu. Clean cells at 0 K differed from the measurements, most of which were made hot, by 99% of their size on average (10 too high).", "our_tests_of_these_stacks": "In 12 stacks without a quenched film, longer leads with refined k-points moved the resistance by under 4%, but by 9% through graphene, and in eight denser k-points moved the work by under 1%. The other samples show how much the arrangement matters. No wider repeat or slower quench was tried.", "limits": "Each sample is one small periodic patch, whose atoms are at rest. Semilocal functionals can make an oxide or a nitride conduct too well."}, "layers_in_r²SCAN": {"lower Ru": {"crystal": "hcp", "surface_cells": 12, "principal_strains_in_the_plane_percent": [0.0, 0.0], "strain_along_the_normal_percent": 0.0}, "TiO": {"atoms": {"Ti": 23, "O": 23}, "atoms_per_nm2": 60.5, "range_of_their_heights_A": 5.5}, "upper Ru": {"crystal": "hcp", "surface_cells": 12, "principal_strains_in_the_plane_percent": [0.0, 0.0], "strain_along_the_normal_percent": 0.0, "least_angle_between_its_closest_rows_and_those_of_the_crystal_below_deg": 0}}, "resistance": {"by_method": {"r²SCAN": {"specific_resistance_fOhm_m2": 10.6, "conductance_per_fOhm_m2": 0.08931, "perfect_crystal's_ballistic_conductance_per_fOhm_m2": 1.69, "percent_of_channels_reflected": 94.7, "change_in_the_resistance_on_every_other_k_point_percent": 0.0}, "PBEsol": {"specific_resistance_fOhm_m2": 7.47, "conductance_per_fOhm_m2": 0.124, "perfect_crystal's_ballistic_conductance_per_fOhm_m2": 1.68, "percent_of_channels_reflected": 92.6, "change_in_the_resistance_on_every_other_k_point_percent": 0.6}, "LAK": {"specific_resistance_fOhm_m2": 12.8, "conductance_per_fOhm_m2": 0.07481, "perfect_crystal's_ballistic_conductance_per_fOhm_m2": 1.7, "percent_of_channels_reflected": 95.6, "change_in_the_resistance_on_every_other_k_point_percent": 1.0}}, "range_across_methods_as_percent_of_their_mean": 51.6, "what_it_adds_to_a_via_of_10_by_10_nm_in_r²SCAN_ohm": 106}, "adhesion": {"the weakest cut": {"rigid_work_of_separation_J_m2": {"r²SCAN": 4.3, "PBEsol": 4.34, "RPBE": 3.27}, "relaxed_work_of_separation_J_m2": {"r²SCAN": 2.3, "PBEsol": 2.33, "RPBE": 1.43}, "where": "The cut leaves 19 O + 17 Ti of the film below it and 6 Ti + 4 O above.", "work_functions_of_the_relaxed_faces_in_r²SCAN_eV": {"lower half": 3.3, "upper half": 3.64}}, "lower Ru | TiO": {"rigid_work_of_parting_the_whole_film_from_that_lead_J_m2": {"r²SCAN": 5.44, "PBEsol": 5.79, "RPBE": 4.8}}, "TiO | upper Ru": {"rigid_work_of_parting_the_whole_film_from_that_lead_J_m2": {"r²SCAN": 5.59, "PBEsol": 5.89, "RPBE": 4.94}}}, "other_samples": [{"r²SCAN_energy_over_the_given_form_J_m2": 0.197, "r²SCAN_specific_resistance_fOhm_m2": 7.51, "spin": "Unlike the given form's, its transmission has moments of up to 0.7 μB.", "r²SCAN_rigid_work_of_separation_J_m2": 3.02, "r²SCAN_relaxed_work_of_separation_J_m2": 1.78, "notes": ["The film is disordered, apart from any layering.", "The cut leaves 8 Ti + 7 O of the film below it and 16 O + 15 Ti above.", "As the halves relaxed, 14 of the film's 46 atoms moved by over 0.5 Å, and the furthest went 1.0 Å."]}, {"r²SCAN_energy_over_the_given_form_J_m2": 0.279, "r²SCAN_specific_resistance_fOhm_m2": 11.1, "spin": "Unlike the given form's, its transmission has moments of up to 0.3 μB.", "r²SCAN_rigid_work_of_separation_J_m2": 2.56, "r²SCAN_relaxed_work_of_separation_J_m2": 1.27, "notes": ["The film is disordered, apart from any layering.", "The cut leaves 8 Ti + 7 O of the film below it and 16 O + 15 Ti above.", "As the halves relaxed, 31 of the film's 46 atoms moved by over 0.5 Å, and the furthest went 2.1 Å."]}], "bonds_and_charges_in_r²SCAN": {"TiO": {"its_atoms": {"Ti": {"atoms": 23, "mean_bader_charge_e": 1.76}, "O": {"atoms": 23, "mean_bader_charge_e": -1.29}}, "their_neighbours": {"O-O": {"shortest_A": 2.5}, "O-Ti": {"shortest_A": 1.84, "within_2.53_A": {"for_each_atom": 3.8, "mean_A": 2.03}}, "O-Ru": {"shortest_A": 2.87}, "Ti-O": {"shortest_A": 1.84, "within_2.53_A": {"for_each_atom": 3.8, "mean_A": 2.03}}, "Ti-Ti": {"shortest_A": 2.7, "within_3.48_A": {"for_each_atom": 5.8, "mean_A": 3.08}}, "Ti-Ru": {"shortest_A": 2.33, "within_3.48_A": {"for_each_atom": 2.5, "mean_A": 2.76}}}, "the_leads'_atoms_that_it_touches_beyond_that_range": {"Ru": {"atoms": 24, "mean_bader_charge_e": -0.46}}}, "the leads' deeper relaxed planes": {"lower Ru": {"Ru": {"atoms": 24, "mean_bader_charge_e": 0.01}}, "upper Ru": {"Ru": {"atoms": 24, "mean_bader_charge_e": 0.01}}}, "net_bader_charge_e_per_nm2": {"lower Ru": -6.8, "TiO": 14.2, "upper Ru": -7.4}}, "notes": ["The film is disordered, apart from any layering: in its most ordered slice of 16 heavy atoms, the strongest Bragg peak off the normal has 0.71 of a lattice's amplitude, against 0.67 for random places.", "Of its 23 O atoms, the lower lead bonds to none and the upper to none.", "As the halves relaxed, 21 of the film's 46 atoms moved by over 0.5 Å, and the furthest went 1.7 Å.", "r²SCAN found moments of up to 0.6 μB in the lower half and 1.9 μB in the rigid lower half, counting the slab's far faces.", "RPBE found moments of up to 0.4 μB in the lower half and 1.8 μB in the rigid lower half, counting the slab's far faces.", "PBEsol found moments of up to 1.7 μB in the rigid lower half, counting the slab's far faces."], "structure": {"about": "The relaxed slab. Its first 24 atoms and its next 24 are perfect crystal, which the lower and the upper lead continue.", "cell_A": [[9.3682, 0.0, 0.0], [-4.6841, 8.1131, 0.0], [0.0, 0.0, 40.0]], "atoms_A": [["Ru", 0.0, 0.0, 8.631], ["Ru", 0.0, 2.704, 8.631], ["Ru", 0.0, 5.409, 8.631], ["Ru", 4.684, 0.0, 8.631], ["Ru", 4.684, 2.704, 8.631], ["Ru", 4.684, 5.409, 8.631], ["Ru", -2.342, 6.761, 8.631], ["Ru", 2.342, 1.352, 8.631], ["Ru", 2.342, 4.057, 8.631], ["Ru", 2.342, 6.761, 8.631], ["Ru", 7.026, 1.352, 8.631], ["Ru", -2.342, 4.057, 8.631], ["Ru", -3.903, 6.761, 6.5], ["Ru", 0.781, 1.352, 6.5], ["Ru", 0.781, 4.057, 6.5], ["Ru", 0.781, 6.761, 6.5], ["Ru", 5.465, 1.352, 6.5], ["Ru", 5.465, 4.057, 6.5], ["Ru", -1.561, 5.409, 6.5], ["Ru", 3.123, 0.0, 6.5], ["Ru", 3.123, 2.704, 6.5], ["Ru", 3.123, 5.409, 6.5], ["Ru", 7.807, 0.0, 6.5], ["Ru", -1.561, 2.704, 6.5], ["Ru", 3.885, 7.227, 30.804], ["Ru", -0.799, 1.818, 30.804], ["Ru", -0.799, 4.522, 30.804], ["Ru", -0.799, 7.227, 30.804], ["Ru", 3.885, 1.818, 30.804], ["Ru", 3.885, 4.522, 30.804], ["Ru", -3.141, 5.874, 30.804], ["Ru", 1.543, 0.466, 30.804], ["Ru", 1.543, 3.17, 30.804], ["Ru", 1.543, 5.874, 30.804], ["Ru", 6.227, 0.466, 30.804], ["Ru", 6.227, 3.17, 30.804], ["Ru", 7.789, 0.466, 32.935], ["Ru", -1.579, 3.17, 32.935], ["Ru", -1.579, 5.874, 32.935], ["Ru", 3.105, 0.466, 32.935], ["Ru", 3.105, 3.17, 32.935], ["Ru", 3.105, 5.874, 32.935], ["Ru", -3.922, 7.227, 32.935], ["Ru", 0.763, 1.818, 32.935], ["Ru", 0.763, 4.522, 32.935], ["Ru", 0.763, 7.227, 32.935], ["Ru", 5.447, 1.818, 32.935], ["Ru", 5.447, 4.522, 32.935], ["Ru", -3.886, 6.743, 15.0], ["Ru", 0.767, 1.326, 15.022], ["Ru", 0.801, 4.098, 14.935], ["Ru", 0.778, 6.728, 14.969], ["Ru", 5.461, 1.286, 15.08], ["Ru", 5.401, 3.979, 15.323], ["Ru", -1.533, 5.447, 15.045], ["Ru", -1.588, 8.085, 15.006], ["Ru", 3.054, 2.709, 15.085], ["Ru", 3.143, 5.414, 15.127], ["Ru", 7.822, 0.004, 14.946], ["Ru", -1.558, 2.718, 14.975], ["Ru", -4.676, 8.087, 12.873], ["Ru", -0.002, 2.703, 12.863], ["Ru", -0.016, 5.406, 12.826], ["Ru", 4.682, -0.007, 12.878], ["Ru", 4.676, 2.704, 12.929], ["Ru", 4.685, 5.38, 12.921], ["Ru", -2.363, 6.749, 12.887], ["Ru", 2.342, 1.364, 12.882], ["Ru", 2.361, 4.062, 12.853], ["Ru", 2.346, 6.752, 12.842], ["Ru", 7.012, 1.365, 12.871], ["Ru", 6.992, 4.057, 12.875], ["Ru", 5.457, 6.748, 10.753], ["Ru", 0.779, 1.349, 10.769], ["Ru", 0.784, 4.06, 10.756], ["Ru", 0.777, 6.767, 10.754], ["Ru", 5.454, 1.355, 10.769], ["Ru", 5.454, 4.046, 10.775], ["Ru", -1.573, 5.404, 10.759], ["Ru", 3.115, 0.001, 10.771], ["Ru", 3.124, 2.699, 10.767], ["Ru", 3.131, 5.409, 10.767], ["Ru", 7.809, 0.009, 10.761], ["Ru", -1.567, 2.707, 10.76], ["Ru", 7.804, 0.43, 24.401], ["Ru", -1.51, 3.156, 24.44], ["Ru", -1.606, 5.802, 24.45], ["Ru", 3.179, 0.44, 24.284], ["Ru", 3.065, 3.258, 24.455], ["Ru", 3.1, 5.89, 24.452], ["Ru", -3.931, 7.191, 24.323], ["Ru", 0.744, 1.846, 24.297], ["Ru", 0.736, 4.555, 24.393], ["Ru", 0.752, 7.165, 24.449], ["Ru", 5.556, 1.811, 24.409], ["Ru", 5.422, 4.575, 24.469], ["Ru", 3.917, 7.226, 26.533], ["Ru", -0.792, 1.792, 26.573], ["Ru", -0.783, 4.515, 26.603], ["Ru", -0.799, 7.231, 26.577], ["Ru", 3.9, 1.81, 26.509], ["Ru", 3.879, 4.523, 26.58], ["Ru", -3.144, 5.905, 26.567], ["Ru", 1.558, 0.46, 26.461], ["Ru", 1.517, 3.162, 26.55], ["Ru", 1.544, 5.853, 26.598], ["Ru", 6.232, 0.457, 26.565], ["Ru", 6.243, 3.163, 26.563], ["Ru", 7.793, 0.46, 28.669], ["Ru", -1.576, 3.158, 28.679], ["Ru", -1.584, 5.877, 28.675], ["Ru", 3.102, 0.475, 28.66], ["Ru", 3.104, 3.16, 28.672], ["Ru", 3.11, 5.88, 28.674], ["Ru", -3.913, 7.24, 28.675], ["Ru", 0.774, 1.805, 28.656], ["Ru", 0.766, 4.514, 28.688], ["Ru", 0.762, 7.23, 28.676], ["Ru", 5.445, 1.815, 28.679], ["Ru", 5.449, 4.521, 28.673], ["Ti", 5.147, 2.851, 19.79], ["Ti", -2.755, 6.386, 19.604], ["O", 5.093, 6.481, 20.71], ["O", -1.153, 3.152, 18.054], ["O", 0.547, 6.805, 20.949], ["Ti", 4.224, 5.538, 22.226], ["O", 3.261, 6.046, 18.727], ["O", 5.146, 1.321, 21.055], ["O", 6.18, 4.293, 19.117], ["O", 7.569, 0.009, 21.076], ["Ti", 4.158, 7.839, 19.778], ["O", -3.455, 6.429, 17.825], ["Ti", -2.592, 4.709, 17.195], ["Ti", 3.311, 4.524, 17.375], ["Ti", 2.237, 1.448, 19.549], ["O", -1.846, 7.889, 20.644], ["O", 7.469, 2.746, 20.974], ["O", 1.493, 4.313, 18.174], ["Ti", -1.185, 3.998, 19.774], ["Ti", 4.639, 0.072, 19.66], ["O", -1.127, 5.698, 18.649], ["Ti", 7.217, 1.697, 17.081], ["O", 0.494, 4.086, 20.537], ["Ti", 8.431, 1.496, 22.171], ["O", 0.478, 1.101, 20.712], ["Ti", 2.504, 7.116, 17.113], ["O", 2.651, 5.18, 21.179], ["Ti", 1.118, 0.165, 17.254], ["Ti", -0.994, 6.641, 22.305], ["Ti", 6.812, 4.01, 22.433], ["O", 2.595, 2.35, 21.346], ["Ti", 1.579, 5.548, 19.663], ["O", 8.519, 0.35, 18.0], ["O", 3.567, 2.956, 18.786], ["O", -1.864, 5.323, 21.13], ["Ti", 4.225, 2.421, 22.523], ["Ti", 6.058, 0.039, 22.333], ["O", 5.035, 3.882, 21.449], ["O", 0.986, 7.042, 18.392], ["O", 3.225, 0.295, 18.162], ["Ti", 1.795, 0.79, 22.297], ["O", 5.733, 1.516, 18.501], ["Ti", 4.139, 1.814, 17.104], ["Ti", 0.556, 3.112, 17.027], ["Ti", -0.56, 6.879, 17.079], ["Ti", 1.616, 3.881, 22.206]]}, "run_times": ["r²SCAN relaxation of a bulk crystal, in our DFT code (2 atoms): 13 s on 8 vCPUs (AMD EPYC).", "r²SCAN relaxation of the bulk crystals on their common plane lattice, in our DFT code (2 atoms): 13 s on 16 vCPUs (AMD EPYC).", "melting and quenching of the film with the learned potentials PET-MAD-XS and PET-MAD (166 atoms): 1,329 s on 16 vCPUs (Intel Xeon).", "r²SCAN relaxation of the stack, in our DFT code, 4 runs (166 atoms): 50 to 100 s each on one H200.", "r²SCAN single point, in our DFT code, 28 runs (60 to 166 atoms): 46 to 408 s each on one H200.", "search for the weakest rigid cut with the learned potentials PET-MAD-XS and PET-MAD, 3 runs (166 atoms): 95 to 183 s each on 16 vCPUs (AMD EPYC, Intel Xeon).", "r²SCAN relaxation of one of the parted halves, in our DFT code, 9 runs (70 to 96 atoms): 26 to 76 s each on one H200.", "r²SCAN single point, in our DFT code (96 atoms): 158 s on one H100.", "PBEsol relaxation of a bulk crystal, in our DFT code (2 atoms): 8 s on 16 vCPUs (AMD EPYC).", "PBEsol single point, in our DFT code, 9 runs (60 to 166 atoms): 15 to 78 s each on one H200.", "RPBE relaxation of a bulk crystal, in our DFT code (2 atoms): 6 s on 16 vCPUs (AMD EPYC).", "RPBE single point, in our DFT code, 8 runs (60 to 166 atoms): 21 to 60 s each on one H200.", "RPBE single point, in our DFT code (70 atoms): 29 s on one H100.", "r²SCAN transmission in our DFT code, 3 runs (298 atoms): 206 to 519 s each on one H200.", "PBEsol transmission in our DFT code (298 atoms): 193 s on one H200.", "LAK transmission in our DFT code (298 atoms): 195 s on one H200."]}